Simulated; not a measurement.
{"step": "SiCl* + H* → HCl* + Si*", "face": "Ir(111)", "about": "Part of a network of reactions for the thermal atomic layer deposition of Ir on itself. The slab was cut from the crystal at rev-vdW-DF2's lattice (a = 3.859 Å), and is 11.1 Å thick, with its lowest 67% of atoms held. In rev-vdW-DF2's tests of this slab with Cl, CO and an adatom, a finer k-mesh than the energies' moved an energy of adsorption by up to 0.02 eV (1.0%), a wider cell (where the site was the same) by 0.05 eV (2.3%), and more held layers by 0.06 eV (2.9%), where the percentages are of those energies' mean size.", "method": "Plane-wave PAW DFT in our DFT code. rev-vdW-DF2 made the structures and vibrations, from starts that learned potentials proposed, and r²SCAN+rVV10, optB88-vdW and RPBE are single points on those structures. optB88-vdW is close kin to rev-vdW-DF2, so their agreement shows little, and RPBE has no dispersion, so it binds large fragments too weakly. A star marks what is adsorbed. Each fragment is alone in its cell on a clean face, where a film that grows is crowded and rough. Energies are electronic, with no zero-point energy unless they say so. The slab is Ir96, with its lowest 64 atoms held, in a cell of 1.03 nm² by 27.5 Å, with a dipole correction. Its k-mesh is 2×2 shifted for structures and 3×3 shifted for energies, which are extrapolated from a Gaussian smearing of 0.2 eV. Each energy had a search for lower electronic states. rev-vdW-DF2's also tested for a magnet, and the other methods have spin only where it found one. Wavenumbers are with the slab held still, so by the reduced mass the stretch of a bond to one of its atoms is too low, by up to about half where that atom is much the lighter. Reactants and products are each at their lowest found, and apart, from runs that aren't among those timed here. Atoms count as bonded within 1.22 times the sum of their covalent radii plus 0.1 Å, and hollows of different stacking aren't told apart.", "search": "The learned potential PET-MAD began 18 scans and 40 guesses with the bonds half made, and refined the lowest, which it also tried at 24 other places. Another learned potential climbed from 32 copies of the lowest tops. DFT tried 2 of the lowest paths, and a lower one may exist. Moves between sites and conformers are taken to be faster than the step. One calculator jumped between all these structures, which is the likely cause of any warning on its trajectory's energy.", "known_errors": ["Against 15 barriers of small molecules on Ru, Rh, Ir and NiAl, derived from measurements (three are those of functionals that match molecular beams, one of them RPBE), the mean absolute error was 0.41 eV (46% of the mean size) in rev-vdW-DF2, 0.50 (55%) in r²SCAN+rVV10, 0.35 (39%) in optB88-vdW and 0.16 (18%) in RPBE. On average rev-vdW-DF2 put the 7 from the gas 0.56 eV (77%) too low, the 5 splittings on the surface 0.29 eV (31%) too low and the 3 recombinations 0.28 eV (22%) too high. In rev-vdW-DF2, 29 differences between them of over 0.2 eV (0.87 on average) were 58% off, and 86% had the right sign. So rev-vdW-DF2 missed our pass mark (0.2 eV and 25%, with differences under 50% off and 85% right in sign). RPBE met it. Trends between faces are barely tested. No measured case had a halogen, a precursor or a large ligand, or was on Mo or a silicide.", "A random 162 steps were searched again on PET-MAD alone, about three times as hard and from another seed. In rev-vdW-DF2 its top was over 0.1 eV lower (about 14% of a typical barrier) in 24, and that much higher in 11. Only 10 of the lower ones were converged saddles that lead to the products, and those were at most 0.5 eV lower.", "As a test of the program alone, VASP made r²SCAN+rVV10 single points on the same structures for 1099 steps of smaller fragments without spin. Its barriers differed from our DFT code's by a mean 0.004 eV (0.6% of their mean size), and by at most 0.03."], "outcome": "The top is a saddle that was converged on DFT's forces, with a negative curvature along its mode. DFT relaxations from its two sides gave the structures before and after it. Those could stop at 0.05 eV/Å, so either may be a shelf and no true minimum.", "top_above_the_reactants_eV": {"rev-vdW-DF2": 1.82, "r²SCAN+rVV10": 2.12, "optB88-vdW": 1.83, "RPBE": 1.95, "range": "0.30 eV, 16% of their mean size (0.30 eV without RPBE)"}, "reaction_energy_eV": {"rev-vdW-DF2": 1.68, "r²SCAN+rVV10": 1.87, "optB88-vdW": 1.68, "RPBE": 1.9, "range": "0.22 eV, 12% of their mean size (0.19 eV without RPBE)", "signs": "agree"}, "rates": {"about": "By transition-state theory, at kT/h over the highest in free energy of the top and the two sides, with no tunnelling, diffusion or count of equivalent paths. Where two fragments meet, a constant is per site, and is to be multiplied by both coverages. The adsorbate's atoms vibrate harmonically on a rigid slab, with imaginary modes and those under 50 cm⁻¹ raised to that, which understates the entropy of what is loosely bound.", "°C": [200, 300, 400], "forward": {"rev-vdW-DF2_zero_point_change_to_the_top_eV": -0.11, "rev-vdW-DF2_prefactor_over_the_top_at_300_°C_per_s": "6.5e+12", "log10_rate_constant_per_s": {"rev-vdW-DF2": [-5.5, -2.3, 0.0], "r²SCAN+rVV10": [-8.6, -4.9, -2.2], "optB88-vdW": [-5.6, -2.3, 0.0], "RPBE": [-6.8, -3.4, -0.9], "range": [3.1, 2.6, 2.2], "range_without_RPBE": [3.1, 2.6, 2.2]}}, "backward": {"rev-vdW-DF2_zero_point_change_to_the_top_eV": -0.09, "rev-vdW-DF2_prefactor_over_the_top_at_300_°C_per_s": "3.6e+11", "log10_rate_constant_per_s": {"rev-vdW-DF2": [11.0, 11.1, 11.2], "r²SCAN+rVV10": [9.9, 10.2, 10.4], "optB88-vdW": [11.0, 11.1, 11.1], "RPBE": [12.0, 11.9, 11.8], "range": [2.1, 1.7, 1.4], "range_without_RPBE": [1.1, 0.9, 0.8]}}}, "in_rev-vdW-DF2": {"apart": {"SiCl*": "Si to 3 Ir", "H*": "H to 1 Ir", "HCl*": "Cl to 1 Ir", "Si*": "Si to 3 Ir"}, "along_the_path": {"before": {"eV_against_the_top_on_the_structures_mesh": -1.76, "parting_Si1–Cl2_Å": 2.04, "forming_Cl2–H3_Å": 3.95, "bonded": "Si to 3 Ir; H to 1 Ir"}, "top": {"eV_against_the_top_on_the_structures_mesh": 0.0, "parting_Si1–Cl2_Å": 2.69, "forming_Cl2–H3_Å": 1.48, "bonded": "Si to 3 Ir; H to 1 Ir"}, "after": {"eV_against_the_top_on_the_structures_mesh": -0.12, "parting_Si1–Cl2_Å": 3.99, "forming_Cl2–H3_Å": 1.32, "bonded": "Si to 3 Ir"}}, "at_the_top": {"bonds_to_the_slab_Å": {"Si1–Ir(s)": [2.33, 2.34, 2.41], "H3–Ir(s)": [1.96]}, "own_bonds_Å": {"Si1–Cl2": 2.69, "Cl2–H3": 1.48}, "bader_charge_e": 0.98, "bader_charges_e": {"Si1": 1.12, "Cl2": -0.37, "H3": 0.23}, "work_function_eV": {"clean": 5.75, "with_it": 5.68}, "d_band_centre_of_the_bonded_atoms_when_clean_eV": -2.13, "largest_move_of_a_slab_atom_Å": 0.11, "wavenumbers_cm-1": "327i 44 98 191 236 334 455 557 731", "structure_Å": "Si1 0.00 0.00 1.73; Cl2 0.02 -2.15 3.34; H3 0.02 -2.73 1.98; Ir(s) -0.02 1.74 0.07; Ir(s) 1.44 -0.73 0.05; Ir(s) -1.46 -0.72 0.05; Ir(s) -0.01 -3.07 0.04"}}, "run_times": ["a search for a fragment's poses with the learned potential PET-MAD (98 atoms): 271 s on 16 vCPUs (Intel Xeon).", "a search for a step's saddles with the learned potential PET-MAD (99 atoms): 678 s on 16 vCPUs (AMD EPYC).", "rev-vdW-DF2 search for a saddle and its ends in our DFT code, with the learned potential PET-MAD choosing the steps (99 atoms): 5,758 s on 16 vCPUs (Intel Xeon).", "rev-vdW-DF2 relaxation of a slab in our DFT code (96 atoms): 58 s on 16 vCPUs (AMD EPYC).", "rev-vdW-DF2 single point on a slab in our DFT code, with a search for lower electronic states, 3 runs (96 to 99 atoms): 30 to 512 s each on 16 vCPUs (AMD EPYC).", "r²SCAN+rVV10 single point on a slab in our DFT code, with a search for lower electronic states, 2 runs (96 to 99 atoms): 206 to 233 s each on 16 vCPUs (AMD EPYC).", "optB88-vdW single point on a slab in our DFT code, with a search for lower electronic states, 2 runs (96 to 99 atoms): 52 to 85 s each on 16 vCPUs (AMD EPYC).", "RPBE single point on a slab in our DFT code, with a search for lower electronic states, 2 runs (96 to 99 atoms): 39 to 73 s each on 16 vCPUs (AMD EPYC).", "searches for saddles and their ends with a learned potential, and not DFT (99 atoms): 6 s on one shared H100.", "rev-vdW-DF2 force constants of an adsorbate by finite differences in our DFT code (99 atoms): 376 s on 16 vCPUs (AMD EPYC)."]}